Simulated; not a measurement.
{"formula": "SrPt2ZnSi2", "space_group": "P-3m1", "property": "electric field gradients and quadrupole couplings", "method": {"name": "r²SCAN", "program": "dft", "known_error": "These runs use's own PAW data, which differ from the ground state's."}, "notes": ["The gradients are for atoms at rest. Vzz is the tensor's principal value of largest size. A coupling is the size of eQVzz/h, for the isotope's tabulated quadrupole moment Q (Stone, IAEA, INDC(NDS)-0833, 2021).", "Spin–orbit coupling is left out, which can move the gradients at and beside Pt. In our tests it moved some heavy elements' by next to nothing, and Bi's in Bi₂Se₃ by over half.", "We haven't compared a gradient at Pt with measurement, so the known error doesn't cover it."], "caution": "Some of these results are doubtful; see the notes after them.", "values": {"sites": {"Sr": {"Vzz_1e21_V_per_m2": -2.54, "asymmetry": 0.0, "isotope": "87Sr", "quadrupole_coupling_size_MHz": 18.7, "highest_NQR_line_MHz": 3.12}, "Pt": {"Vzz_1e21_V_per_m2": 13.2, "asymmetry": 0.0, "Vzz_axis": "along c (towards a neighbouring Si)"}, "Zn": {"Vzz_1e21_V_per_m2": 2.92, "asymmetry": 0.0, "isotope": "67Zn", "quadrupole_coupling_size_MHz": 8.62, "highest_NQR_line_MHz": 2.59}, "Si": {"Vzz_1e21_V_per_m2": 3.28, "asymmetry": 0.0}}}, "structure": {"cell": {"a": 4.201, "c": 7.312}, "sites": [["Sr", "1a", 0, 0, 0], ["Pt", "2d", "1/3", "2/3", 0.3288], ["Zn", "1b", 0, 0, 0.5], ["Si", "2d", "1/3", "2/3", 0.6899]], "relaxed_in": "r²SCAN", "starting_structure": "a calculated one from the Alexandria database"}, "ground_state": {"method": "r²SCAN", "program": "dft", "energy_above_hull_meV_per_atom": 74, "magnetic_order": "none"}, "notes_on_the_results": {"notes": ["By Löwdin's projections in the DFT code, Pt's d orbitals hold 9.06 electrons, and dxy + dx²−y² − (dxz + dyz)/2 − dz² is −0.07, with z along the axis of Vzz. These counts move charge from anions to cations, so they compare only between sites with like neighbours, and to about 0.03 electron. A positive imbalance makes Vzz more positive, but uneven p orbitals, which aren't counted, often outweigh it.", "The gradient at Pt is what is left of large parts that cancel.", "At Sr, Zn and Si, a coarser mesh of k-points may change the gradient by up to a quarter, or by 0.04 × 10²¹ V/m² where it is small."]}, "run_times": {"this_property": ["r²SCAN single point with electric field gradients (6 atoms, 3,993 k-points): 65 s on 4 vCPUs (Intel Xeon).", "r²SCAN single point with electric field gradients on a coarser k-mesh as a check (6 atoms, 2,025 k-points): 36 s on 4 vCPUs (Intel Xeon).", "r²SCAN single point (6 atoms, 972 k-points): 17 s on 4 vCPUs (AMD EPYC).", "Together these used 7.9 vCPU-minutes."]}}